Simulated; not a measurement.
{"formula": "Ce7IrBr12", "space_group": "R-3", "property": "Mössbauer parameters", "of": {"nucleus": "193Ir"}, "method": {"name": "r²SCAN", "program": "dft", "known_error": "These runs use the DFT code's usual PAW data, as the ground state did."}, "notes": ["The hyperfine field rests on the calculated magnetic order, leaves out its orbital and dipolar parts, which can be as large, and isn't given as a value. It has hardly been tested at this nucleus, and may be several times off.", "Spin–orbit coupling is left out, which can move the gradients at and beside Ce and Ir. In our tests it moved some heavy elements' by next to nothing, and Bi's in Bi₂Se₃ by over half.", "The gradients are those of the magnetic state, whose order, uneven filling of the orbitals or slight distortion can give a site a gradient or an asymmetry that the structure's symmetry forbids.", "The remaining notes are on the crystal's structure and ground state.", "r²SCAN+U can choose the wrong magnetic order, or give one to a crystal that really has none."], "caution": "The crystal's structure or ground state is in some doubt; see the notes after the results.", "values": {"sites": {"Ir": {"isomer_shift_mm_per_s": 3.73, "quadrupole_splitting_mm_per_s": 4.83, "Vzz_1e21_V_per_m2": 31.3, "asymmetry": 0.11, "Vzz_axis": "towards a neighbouring Ce", "contact_hyperfine_field_T": null}}}, "structure": {"cell": {"a": 15.318, "c": 11.007}, "sites": [["Ce", "3a", 0, 0, 0], ["Ce", "18f", 0.039, 0.1666, 0.3539], ["Ir", "3b", 0, 0, 0.5], ["Br", "18f", 0.0213, 0.5843, 0.1552], ["Br", "18f", 0.0422, 0.1715, 0.831]], "relaxed_in": "r²SCAN+U (U = 1 eV on Ce)", "starting_structure": "a calculated one from the Alexandria database"}, "ground_state": {"method": "r²SCAN+U", "program": "dft", "energy_above_hull_meV_per_atom": 6, "magnetic_order": "ferrimagnetic", "kind_of_order_is_decided_in_this_method": false}, "notes_on_the_results": {"notes": ["The parameters are for atoms at rest. Velocities are for the γ ray of 73 keV. They are calculated without the U, on the structure and in the magnetic order that r²SCAN+U gave. The splitting has the sign of eQVzz, for the ground level's tabulated quadrupole moment Q of +751 mb (Stone, IAEA, INDC(NDS)-0833, 2021).", "At Ir the calculation gives a contact hyperfine field of −17.7 T, counted as positive along the crystal's net spin moment.", "The isomer shift is against Ir metal, from the density at the nucleus by a straight line that is fitted to the measured shifts of 7 sites. So few sites make the known error itself unsure, and five of them are complex ions, which we calculated in salts of our own choice.", "The remaining notes are on the crystal's structure and ground state.", "The magnetic order is undecided, since the lowest states are too close to rank with confidence.", "In its magnetic order, a distortion strains the crystal by up to 0.6% and shifts atoms by up to 0.04 Å, which is averaged out in the structure that is given.", "The electrons with a U may settle in several states, and this is the lowest that a search found in this cell.", "The crystal comes out as a metal with its U, which suits insulators: a U favours moments, and an order of charges or orbitals that would open a gap can be missed."]}, "run_times": {"this_property": ["r²SCAN single point with electric field gradients (20 atoms, 294 k-points, spin-polarised): 20 min on 16 vCPUs (Intel Xeon).", "r²SCAN single point with electric field gradients on a coarser k-mesh as a check (20 atoms, 150 k-points, spin-polarised): 11 min on 16 vCPUs (Intel Xeon).", "r²SCAN single point (20 atoms, 18 k-points, spin-polarised): 3.7 min on 16 vCPUs (Intel Xeon).", "r²SCAN single point (20 atoms, 150 k-points, spin-polarised): 57 min on 32 vCPUs (Intel Xeon).", "r²SCAN single point, with its SCF unconverged (20 atoms, 150 k-points, spin-polarised): 17 min on 16 vCPUs (Intel Xeon).", "Together these used 45 vCPU-hours."]}}